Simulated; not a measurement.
{"formula": "Y7Ni2Zn", "space_group": "P4/mbm", "property": "relaxed structure and formation energy", "method": {"name": "r²SCAN", "program": "dft", "known_error": "On alloys and other crystals with few anions or none in our tests, it missed measured formation enthalpies by 0.05 eV per atom and volumes by 1.5% on average. Its competing phases and elements may have used any of our builds. Put on one zero, their energies agreed within 0.13 meV per atom in nine of ten, but about one magnetic run in fifty ended in another state."}, "notes": ["A learned potential took the relaxation's first steps, and DFT finished it. No distortion of lower symmetry was looked for, except any that an order of spins or orbitals brings, so the crystal may be unstable against one.", "The hull is built from a list of measured and predicted phases of these elements, in the same method. Most of those were relaxed by a learned potential and then loosely by DFT, which in a few left the potential's cell as it was.", "In our tests the cohesive energies of 22 transition metals missed by 0.4 eV per atom on average, and a compound carries its elements' errors in proportion.", "The states at the Fermi level are averaged over about 0.1 eV.", "A label such as Y1 counts that element's sites, in the structure's order.", "The formation energy is relative to hcp Y (ferromagnetic in r²SCAN, unlike the real metal; the moments lower that metal by about 40 meV per Y atom), ferromagnetic fcc Ni and hcp Zn.", "Our list of phases has no other structure of this formula, so none was compared."], "caution": "Some of these results are doubtful; see the notes after them.", "values": {"formation_energy_eV_per_atom": -0.225, "energy_above_hull_meV_per_atom": 17, "cohesive_energy_eV_per_atom": 4.19, "band_gap_eV": 0.0, "states_at_fermi_level_per_eV_per_atom": 1.1, "unenhanced_sommerfeld_coefficient_mJ_per_K2_per_mol_of_atoms": 2.6, "density_g_per_cm3": 5.21, "volume_Å3_per_atom": 25.67, "magnetic_order": "ferromagnetic", "kind_of_order_is_decided_in_this_method": false, "net_moment_μB_per_formula_unit": 0.73, "dimensions_of_bonding": 3, "is_polar": false, "nearest_neighbours_Å": {"Y–Ni": 2.78, "Y–Zn": 3.12}, "neighbours": {"Y1": "4 Ni at 2.89 Å and 10 Y (4 at 3.58, 4 at 3.60 and 2 at 3.62 Å)", "Y2": "3 Ni (1 at 3.06 and 2 at 3.84 Å) and 12 Y at 3.56 to 3.66 Å", "Y3": "2 Ni at 2.78 Å (81° apart), 2 Zn at 3.12 Å and 9 Y at 3.56 to 3.66 Å", "Ni": "9 Y (7 at 2.78 to 3.06 and 2 at 3.84 Å) and 2 Ni at 3.62 Å", "Zn": "8 Y at 3.12 Å [cube]"}, "shortest_distances_of_other_pairs_Å": {"Zn–Zn": 3.62}, "lowest_mixture_of_other_formulas": [{"formula": "Y3Ni", "space_group": "Pnma", "share_of_atoms": 0.6, "formation_energy_eV_per_atom": -0.206, "structure_is_from": "the Materials Project"}, {"formula": "Y2Zn", "space_group": "Pnma", "share_of_atoms": 0.3, "formation_energy_eV_per_atom": -0.273, "structure_is_from": "OQMD"}, {"formula": "YNi", "space_group": "Pnma", "share_of_atoms": 0.1, "formation_energy_eV_per_atom": -0.374, "structure_is_from": "the Materials Project"}], "energy_above_that_mixture_meV_per_atom": 17}, "structure": {"cell": {"a": 11.915, "c": 3.617}, "sites": [["Y", "2c", 0, 0.5, 0.5], ["Y", "4g", 0.1844, 0.6844, 0], ["Y", "8j", 0.059, 0.2054, 0.5], ["Ni", "4g", 0.3661, 0.8661, 0], ["Zn", "2a", 0, 0, 0]], "relaxed_in": "r²SCAN", "before_relaxation": {"source": "a guess, made by putting other elements into another crystal's structure, and relaxing or resizing it with learned potentials", "space_group": "P4/mbm", "cell": {"a": 11.865, "c": 3.632}, "sites": [["Y", "2c", 0, 0.5, 0.5], ["Y", "4g", 0.1835, 0.6835, 0], ["Y", "8j", 0.059, 0.2051, 0.5], ["Ni", "4g", 0.3667, 0.8667, 0], ["Zn", "2a", 0, 0, 0]]}}, "notes_on_the_results": {"notes": ["The relaxed crystal is itself among the listed phases, one built by analogy with a form of La₇Ni₂Zn.", "The magnetic order is undecided, since the lowest states are too close to rank with confidence. DFT often gives a metal weak moments that the real one lacks, so this one's may not be real."]}, "run_times": {"relaxation_and_ground_state": ["The learned potential PET-OMat, first guess at the structure, which DFT may not use (20 atoms): 11 s on 4 vCPUs (AMD EPYC).", "r²SCAN single point, 2 runs (20 atoms): 21 s (108 k-points, light settings) and 41 s (16 k-points, spin-polarised) on 4 vCPUs (AMD EPYC).", "r²SCAN single point, 11 runs (20 atoms): from 14 s (162 k-points) to 61 s (162 k-points, spin-polarised) on 16 vCPUs (AMD EPYC), summing to 6.5 min.", "r²SCAN relaxation (20 atoms, 108 k-points, 6 steps): 22 s on 16 vCPUs (AMD EPYC).", "r²SCAN single point with band energies (20 atoms, 162 k-points, bands at 60 k-points, spin-polarised): 68 s on 16 vCPUs (AMD EPYC).", "Together these used 2.2 vCPU-hours."]}}